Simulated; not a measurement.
{"formula": "K2TiSi3O9·H2O", "space_group": "P2_12_12_1", "property": "band gap under pressure", "method": {"name": "r²SCAN, from cells of slightly less and more volume with the shape and atoms relaxed, at 0 K", "program": "dft", "known_error": "In our tests of r²SCAN on nine mostly stiff crystals without moments, the gap's dE/d ln V was on average 1.0 eV from the measured one and its dE/dP 7 meV per GPa, though a soft crystal's error per GPa can be many times that."}, "notes": ["The remaining notes are on the crystal's structure and ground state.", "In a wide-gap oxide of Ti, V, Nb, Ta, Mo or W, the gap in r²SCAN is typically 0 to 15% below the measured edge of absorption, by our tests."], "values": {"gap_slope_with_pressure_meV_per_GPa": 35.6, "gap_slope_with_log_volume_eV": -2.0, "least_direct_gap_slope_with_log_volume_eV": -2.02, "hydrostatic_bulk_modulus_GPa": 56.3}, "structure": {"cell": {"a": 7.14, "b": 9.902, "c": 12.958}, "sites": [["K", "4a", 0.1397, 0.2103, 0.3669], ["K", "4a", 0.2032, 0.066, 0.0784], ["Ti", "4a", 0.2393, 0.5452, 0.2897], ["H", "4a", 0.0314, 0.1527, 0.6195], ["H", "4a", 0.1677, 0.2711, 0.5966], ["Si", "4a", 0.0035, 0.1812, 0.827], ["Si", "4a", 0.0848, 0.859, 0.3329], ["Si", "4a", 0.2298, 0.4632, 0.0468], ["O", "4a", 0.0072, 0.4419, 0.261], ["O", "4a", 0.0157, 0.4036, 0.058], ["O", "4a", 0.0494, 0.3388, 0.8108], ["O", "4a", 0.0727, 0.699, 0.3128], ["O", "4a", 0.1053, 0.6175, 0.7703], ["O", "4a", 0.1256, 0.183, 0.5695], ["O", "4a", 0.1292, 0.6649, 0.5708], ["O", "4a", 0.1963, 0.096, 0.8508], ["O", "4a", 0.2255, 0.4841, 0.4328], ["O", "4a", 0.245, 0.4245, 0.6368]], "relaxed_in": "r²SCAN", "starting_structure": "a measured one from the Crystallography Open Database"}, "ground_state": {"method": "r²SCAN", "program": "dft", "energy_above_hull_meV_per_atom": 0, "band_gap_eV": 4.03, "magnetic_order": "none"}, "notes_on_the_results": {"notes": ["With 2% less and more volume (steps of 0.02 in ln V), and the shape and atoms relaxed, the pressure changes by +1.17 and −1.08 GPa, which is a bulk modulus of 56.3 GPa. Each 1% of volume changes a by 0.34%, b by 0.43% and c by 0.23%.", "The r²SCAN gap changes by +39 meV when squeezed and by −41 meV when stretched, so dE/d ln V is −2.00 eV and dE/dP is 35.6 meV per GPa.", "The least direct gap changes by +39 meV when squeezed and by −42 meV when stretched, so its dE/d ln V is −2.02 eV and its dE/dP is 35.9 meV per GPa."]}, "run_times": {"this_property": ["r²SCAN relaxation in a fixed cell, 6 runs (72 atoms, 54 k-points): from 65 s (4 steps) to 4.9 min (7 steps) on 16 vCPUs, summing to 16 min.", "r²SCAN single point with band energies, 3 runs (72 atoms, 12 k-points, bands at 23 k-points): 39 to 74 s each on 16 vCPUs (Intel Xeon), summing to 2.8 min.", "Together these used 4.9 vCPU-hours."]}}